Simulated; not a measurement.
{"formula": "Sr3Fe2O7", "space_group": "I4/mmm", "property": "surface energy and work function", "of": {"face": "(1 0 3)", "termination": "half a plane of FeO, with half a plane of Sr at 0.71 Å, O at 0.96 Å, half a plane of FeO at 1.41 Å and O at 1.65 Å beneath it as cut"}, "method": {"name": "r²SCAN on a slab", "program": "dft", "known_error": "In our r²SCAN tests on four faces of Fe and Ni, work functions were 0.25 to 1.0 eV too low, and Fe's mean surface energy matched measurement; other magnets' are untested."}, "notes": ["The slab was started in the crystal's magnetic order, and no other was tried at the face.", "The surface stress is rough: in our test on one face of a metal, it went from 0.8 to 1.9 N/m with the mesh and the thickness.", "The moments are sizes, for each element's outermost atoms, however deep those lie. Each is within a sphere whose radius is about 0.4 of its atom's shortest bond, so a change in that bond at the face changes the value by that alone.", "The cut isn't flat, but goes round some atoms.", "The cut breaks 27.1 Sr–O (2.60 to 2.71 Å) and 9.0 Fe–O (1.91 to 1.94 Å) bonds per nm², for the two new faces together.", "The slab's atoms weren't shaken in DFT, so any distortion that orders the orbitals at the face may have been missed. In our tests with a U on six faces whose ions have a choice of orbitals, shaking lowered two surface energies, by 12 and 23%.", "The slab is bare and stoichiometric. A learned potential (PET-OMat) chose its cut and starting positions, from which r²SCAN relaxed it. A reconstruction may have been missed, and no other thickness was tried.", "The remaining notes are on the crystal's structure and ground state.", "Without a U, r²SCAN can turn an insulating oxide or halide with moments into a metal.", "r²SCAN can give a metal moments that are too large, or that the real one lacks, and can choose the wrong order."], "caution": "Some of these results are doubtful; see the notes after them.", "values": {"surface_energy_J_per_m2": 1.52, "work_function_eV": 4.56, "tensile_surface_stress_averaged_over_directions_N_per_m": 0.4, "outer_atoms_move_out_from_slab_middle_A": {"Fe": -0.14, "O": 0.25}, "moment_within_spheres_of_topmost_atoms_μB": {"Fe": 3.56}, "their_moment_within_spheres_in_the_crystal_μB": {"Fe": 3.16}}, "structure": {"cell": {"a": 3.824, "c": 20.13}, "sites": [["Sr", "2a", 0, 0, 0], ["Sr", "4e", 0, 0, 0.183], ["Fe", "4e", 0, 0, 0.4034], ["O", "2b", 0, 0, 0.5], ["O", "4e", 0, 0, 0.3076], ["O", "8g", 0, 0.5, 0.0952]], "relaxed_in": "r²SCAN", "starting_structure": "a calculated one from the Materials Project", "slab": {"atoms": 96, "thickness_A": 13.3, "surface_cell": {"a": 3.82, "b": 23.17, "gamma": 90.0}}}, "ground_state": {"method": "r²SCAN", "program": "dft", "energy_above_hull_meV_per_atom": 0, "magnetic_order": "antiferromagnetic", "kind_of_order_is_decided_in_this_method": false}, "notes_on_the_results": {"notes": ["In r²SCAN+U (U = 2.5 eV on Fe) the crystal is a metal. Here it's relaxed and cut without the U, which our slabs keep only for closed shells, or for magnets with a clear gap. The slab's d or f electrons may still have settled in other orbitals than the crystal's, which isn't checked directly.", "Another cut of this face gives 1.4 J/m².", "The remaining notes are on the crystal's structure and ground state.", "The magnetic order is undecided, since the lowest states are too close to rank with confidence."]}, "run_times": {"this_property": ["The learned potential PET-OMat, first guess at the structure, which DFT may not use (24 atoms): 13 s on 4 vCPUs (AMD EPYC).", "The learned potential PET-OMat, screening and relaxations of candidate slabs, 4 runs: from 52 s (at most 96 atoms, 1 face) to 3.4 min (at most 161 atoms, 5 faces) on 16 vCPUs, summing to 8.0 min.", "r²SCAN relaxation in a fixed cell, 4 runs (spin-polarised, cell with vacuum): from 39 s (24 atoms, 100 k-points, 6 steps) to 13 min (96 atoms, 20 k-points, 7 steps) on 16 vCPUs (AMD EPYC), summing to 26 min.", "r²SCAN relaxation in a fixed cell (96 atoms, 20 k-points, spin-polarised, cell with vacuum, 13 steps): 22 min on 32 vCPUs (AMD EPYC).", "r²SCAN single point, 7 runs (spin-polarised): from 30 s (24 atoms, 225 k-points, cell with vacuum) to 9.6 min (96 atoms, 45 k-points, cell with vacuum) on 16 vCPUs (AMD EPYC), summing to 23 min.", "r²SCAN single point (96 atoms, 45 k-points, spin-polarised, cell with vacuum): 11 min on 32 vCPUs (AMD EPYC).", "Together these used 33 vCPU-hours.", "These runs were for 5 cuts of its faces together."]}}